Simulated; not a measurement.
{"formula": "RbCeBr5", "space_group": "C2/c", "property": "spin–orbit splittings at the band edges", "method": {"name": "r²SCAN with spin–orbit coupling", "program": "dft", "known_error": "In our tests on 11 semiconductors with no atom heavier than tellurium, r²SCAN's split-off energies were typically 5% under the measured ones (in Carrier and Wei, arXiv:cond-mat/0403409), while its gaps are usually too narrow, and its spin splittings have had only one test against measurement (Sakano et al., arXiv:1205.3005)."}, "notes": ["The bands, and so the gap, were made self-consistent with spin–orbit coupling, with no atom moved.", "The crystal has an inversion, which with time reversal keeps every level twofold, so no band's spins are split.", "Coordinates of k are in the reciprocal axes of the conventional cell.", "The remaining notes are on the crystal's structure and ground state.", "r²SCAN leaves the 4f electron of trivalent Ce at the Fermi level, which can make an insulator a metal. A partly filled 4f shell has several states in r²SCAN, and a calculation can end in one that is up to 0.1 eV per atom above the lowest.", "The gap of a halide in r²SCAN+rVV10 is typically 25 to 35% too narrow, by our tests."], "caution": "The crystal's structure or ground state is in some doubt; see the notes after the results.", "structure": {"cell": {"a": 12.383, "b": 7.583, "c": 11.679, "beta": 114.46}, "sites": [["Rb", "4e", 0, 0.5059, 0.25], ["Ce", "4a", 0, 0, 0], ["Br", "4e", 0, 0.0331, 0.25], ["Br", "8f", 0.1233, 0.3115, 0.0435], ["Br", "8f", 0.2019, 0.1888, 0.6187]], "relaxed_in": "r²SCAN+rVV10", "starting_structure": "a calculated one from the Alexandria database"}, "values": {"r²SCAN_gap_without_the_coupling_eV": 1.25, "r²SCAN_gap_with_the_coupling_eV": 1.14, "valence_top_at": "near k = (0.58, 0.33, −0.21)", "conduction_bottom_at": "Γ", "valence_spin_splitting_meV": 0, "valence_spin_splitting_coefficient_α_eV_Å": 0, "conduction_spin_splitting_meV": 0, "conduction_spin_splitting_coefficient_α_eV_Å": 0}, "ground_state": {"method": "r²SCAN+rVV10", "program": "dft", "energy_above_hull_meV_per_atom": 52, "magnetic_order": "none"}, "notes_on_the_results": {"notes": ["Without the coupling, neither edge is a threefold level that lies clear of the other bands, so no split-off energy is given.", "The remaining notes are on the crystal's structure and ground state.", "The crystal's relaxation moved far from the starting structure.", "Its Ce comes out tetravalent, with no moment, which is doubtful in a compound without N, O, F or Cl: in our tests Ce was trivalent in all 30 such compounds that had a gap and a measured structure, though most of their formulas ask for that. So the real crystal, if it exists, may have moments on Ce, and then a narrower gap or none, whatever the method's usual error."]}, "run_times": {"this_property": ["r²SCAN single point, 2 runs (14 atoms): 19 s (24 k-points) and 29 s (75 k-points) on 4 vCPUs (Intel Xeon).", "r²SCAN single point with band energies, 2 runs (14 atoms, 24 k-points): 6 s (bands at 34 k-points) and 8 s (bands at 61 k-points) on 16 vCPUs (AMD EPYC).", "r²SCAN single point with band energies, 2 runs (14 atoms, 24 k-points): 22 s (bands at 17 k-points) and 28 s (bands at 21 k-points) on 4 vCPUs (Intel Xeon).", "r²SCAN+SOC single point with band energies (14 atoms, 24 k-points, with a search for the band edges over many further k-points): 22 s on 16 vCPUs (AMD EPYC).", "Together these used 16 vCPU-minutes."]}}